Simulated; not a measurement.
{"formula": "MgAl2TeSe3", "space_group": "P1", "property": "surface energy and band edges", "of": {"face": "(1 0 -1)", "terminations": ["Se, with Al at 0.53 Å beneath it as cut", "Se, with Mg at 0.60 Å beneath it as cut"]}, "method": {"name": "r²SCAN+rVV10 on a slab", "program": "dft"}, "notes": ["The cut breaks 2.7 Al–Se (2.40 Å) and 2.7 Mg–Se (2.58 Å) bonds per nm², for the two new faces together.", "The slab's two sides differ, so its energy and stress are their means, and any pair of numbers is in the order of the terminations.", "The slab is bare and stoichiometric. A learned potential (PET-OMat) chose its cut.", "The values leave out spin–orbit coupling.", "The remaining notes are on the crystal's structure and ground state.", "The gap in r²SCAN+rVV10 is typically 20 to 30% too narrow, by our tests."], "caution": "Some of these results are doubtful; see the notes after them.", "values": {"mean_surface_energy_J_per_m2": null, "ionisation_energy_eV": null, "electron_affinity_eV": null}, "structure": {"cell": {"a": 5.813, "b": 5.918, "c": 6.777, "alpha": 114.17, "beta": 114.57, "gamma": 91.13}, "sites": [["Mg", "1a", 0, 0, 0], ["Al", "1a", 0.2155, 0.739, 0.4786], ["Al", "1a", 0.4734, 0.5148, 0.9916], ["Te", "1a", 0.5923, 0.1392, 0.7078], ["Se", "1a", 0.1052, 0.6082, 0.7261], ["Se", "1a", 0.372, 0.4054, 0.2553], ["Se", "1a", 0.8476, 0.8663, 0.2523]], "relaxed_in": "r²SCAN+rVV10", "starting_structure": "a calculated one from the Open Quantum Materials Database", "slab": {"atoms": 28, "thickness_A": 20.5, "surface_cell": {"a": 5.92, "b": 6.85, "gamma": 114.9}}}, "ground_state": {"method": "r²SCAN+rVV10", "program": "dft", "energy_above_hull_meV_per_atom": 11, "magnetic_order": "none"}, "notes_on_the_results": {"notes": ["As cut, the slab has an electric field inside, from a polar cut or from charge that passes between its sides, and it wasn't relaxed. Another termination of this face needn't have one. Such a field tilts a slab's levels, and makes its energy depend on its thickness. So its figures are unreliable, and none is given as a value."], "on_the_method": {"known_error": "None applies, since it gives no value."}}, "run_times": {"this_property": ["The learned potential PET-OMat, first guess at the structure, which DFT may not use (7 atoms): 10 s on 4 vCPUs (AMD EPYC).", "The learned potential PET-OMat, screening and relaxations of candidate slabs, 6 runs (at most 128 atoms): from 37 s (1 face) to 3.0 min (12 faces) on 16 vCPUs, summing to 8.4 min.", "r²SCAN+rVV10 single point, 28 runs: from 8 s (14 atoms, 40 k-points) to 3.8 min (56 atoms, 50 k-points, cell with vacuum) on 16 vCPUs (AMD EPYC), summing to 26 min.", "r²SCAN+rVV10 single point, 5 runs (7 atoms): from 8 s (54 k-points) to 14 s (60 k-points) on 4 vCPUs (AMD EPYC), summing to 52 s.", "r²SCAN+rVV10 relaxation in a fixed cell, 2 runs (6 k-points, cell with vacuum): 46 s (42 atoms, 7 steps) and 2.3 min (56 atoms, 11 steps) on 16 vCPUs (AMD EPYC).", "r²SCAN+rVV10 single point with band energies (56 atoms, 8 k-points, bands at 22 k-points, cell with vacuum): 1.9 min on 16 vCPUs (AMD EPYC).", "r²SCAN+rVV10 single point with band energies, 2 runs (7 atoms, bands at 1 k-point): 12 s (45 k-points) and 15 s (4×4×4 k-mesh) on 4 vCPUs (AMD EPYC).", "HSE06 single point with band energies (7 atoms, 4×4×4 k-mesh, bands at 1 k-point): 26 s on 16 vCPUs (AMD EPYC).", "HSE06 single point (42 atoms, 6 k-points, cell with vacuum): 2.5 min on 16 vCPUs (AMD EPYC).", "Together these used 11 vCPU-hours.", "These runs were for 9 cuts of its faces together."]}}